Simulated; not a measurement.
{"formula": "YMgSi", "space_group": "P-62m", "property": "Bader charges", "method": {"name": "r²SCAN, with Bader's analysis of the density", "program": "our DFT code", "known_error": "In our tests on over 100 crystals, our DFT code's and VASP's mean charges of an element differed by 0.01 e in the median, and by about 0.3 e at most, in perchlorates, where our DFT code's match a calculation with all the electrons."}, "notes": ["Sites are numbered by element in the order of the structure's list, and are given only where an element's atoms differ by 0.05 e or more.", "A Bader charge is not an oxidation state: in a salt it's usually smaller, and in an alloy it also counts how the atoms share the space.", "Our own script averages the atoms' charges, and gives any maximum of the density on a bond between two like atoms of a non-metal or metalloid to those atoms.", "Electrons between the atoms, as in an electride, count as an atom's unless the density has a maximum there.", "The remaining notes are on the crystal's structure and ground state.", "r²SCAN can give a metal moments that are too large, or that the real one lacks, and can choose the wrong order."], "structure": {"cell": {"a": 7.309, "c": 4.201}, "sites": [["Y", "3f", 0.4033, 0, 0], ["Mg", "3g", 0.7491, 0, 0.5], ["Si", "1a", 0, 0, 0], ["Si", "2d", "1/3", "2/3", 0.5]], "relaxed_in": "r²SCAN", "starting_structure": "a calculated one from the Alexandria database"}, "values": {"mean_charges_e": {"Y": 1.48, "Mg": 1.46, "Si": -2.93}, "charges_of_unlike_sites_e": {"Si1": -3.23, "Si2": -2.78}, "mean_basin_volumes_Å3": {"Y": 17.8, "Mg": 7.2, "Si": 39.8}}, "ground_state": {"method": "r²SCAN", "program": "our DFT code", "energy_above_hull_meV_per_atom": 93, "magnetic_order": "ferromagnetic"}, "run_times": {"this_property": ["Our DFT code, r²SCAN single point with Bader charges, 2 runs (9 atoms, 588 k-points, spin-polarised): 1.8 to 3.5 min each on 4 vCPUs (Intel Xeon)."]}}